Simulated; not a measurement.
{"formula": "Y2Ti2O7", "space_group": "Fd-3m", "property": "the optical frequencies, with the atoms that move in each", "method": {"name": "lattice dynamics at Γ, starting from the crystal as relaxed in SCAN", "program": "VASP 6.6.1", "run_in": "SCAN", "as_run": ["VASP calculated the vibrations at Γ from displacements in SCAN, for the relaxed crystal."], "in_general": "The harmonic frequencies at the zone centre of the primitive cell are calculated in the ground state's own method and magnetic order, for a metal or an insulator. They leave out the longitudinal shift, anharmonicity and the rest of the zone, so they can't show that a crystal is stable. Against 15 or more crystals' measurements, r²SCAN's and HSE06's highest frequency was typically 2 or 3% off, more if soft. Our DFT code gives the force constants, or VASP the forces on displaced atoms, from which our own scripts take them. The scripts impose the crystal's symmetry and the acoustic sum rule, and find the modes."}, "notes": ["VASP calculated the vibrations at Γ from displacements in SCAN, for the relaxed crystal."], "values": {"lowest_optical_vibration_at_Γ_in_cm⁻¹": 44, "highest_vibration_at_Γ_without_the_longitudinal_shift_in_cm⁻¹": 788}, "structure": {"origin_choice": 2, "cell": {"a": 10.084}, "sites": [["Y", "16c", 0, 0, 0], ["Ti", "16d", 0.5, 0.5, 0.5], ["O", "8a", 0.125, 0.125, 0.125], ["O", "48f", 0.4205, 0.125, 0.125]], "relaxed_in": "SCAN", "starting_structure": "a measured one from the Crystallography Open Database"}, "notes_on_the_results": {"notes": ["Optical vibrations at Γ in cm⁻¹, each with the element that has the largest share of its kinetic energy: 44 (×3, 86% Y), 75 (×3, 86% Ti), 76 (×3, 78% Ti), 99 (×2, 93% Y), 134 (×3, 58% Y), 188 (×2, 79% O), 190 (×3, 55% O), 254 (×3, 79% O), 264 (×3, 100% O), 297 (×3, 100% O), 300 (47% O), 308 (×3, 100% O), 327 (×2, 100% O), 371 (×3, 59% Ti), 399 (48% Ti), 423 (43% O), 443 (×3, 86% O), 447 (×3, 100% O), 488 (×2, 73% Ti), 513 (100% O), 546 (×3, 70% O), 549 (×3, 100% O), 573 (×3, 100% O), 587 (×3, 100% O), 788 (×3, 100% O). In a polar crystal these are the transverse frequencies.", "Each element's frequency in cm⁻¹, if one of its atoms moved in every primitive cell, all in step, with the other atoms held, as a root mean square over sites and directions: Y 187, Ti 298 and O 448. The root mean square of all the frequencies at Γ, with the three acoustic ones as zero, is 388 cm⁻¹."]}, "run_times": {"this_calculation": ["VASP, SCAN forces in one displaced cell for Γ phonons, 10 runs (22 atoms, 4×4×4 k-mesh): 3.5 to 11 min each on 16 vCPUs, summing to 58 min."]}}